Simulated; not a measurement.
{"formula": "Ti3Cu3O", "space_group": "Fd-3m", "property": "Raman spectrum", "method": {"name": "harmonic modes at Γ, from force constants by displacements in r²SCAN", "program": "The DFT code, with our own scripts for the modes and their symmetries", "known_error": "In our tests on 8 metals, half of 23 measured Raman lines were met within 2.1%, but three were 13 to 15% off."}, "notes": ["The lines' areas aren't calculated.", "Scattering by magnons is left out.", "The k-points can move a metal's low modes far: in our tests a denser mesh raised one by half in one metal, and made a large imaginary one real in another.", "The remaining notes are on the crystal's structure and ground state.", "r²SCAN binds monovalent Cu in oxides too weakly against divalent Cu and the metal, by about 0.1 eV for each Cu atom in our test against measurement. So it makes Cu₂O unstable against CuO and Cu, though the real one is stable."], "caution": "Some of these results are doubtful; see the notes after them.", "values": {"lines_allowed_by_symmetry": 9, "strongest_line_cm-1": null, "strongest_line_percent_of_area": null, "strongest_line_efficiency_1e-9_per_cm_per_sr": null, "total_efficiency_1e-9_per_cm_per_sr": null, "lines": [{"frequency_cm-1": 141, "symmetry": "T2g", "kinetic_energy_and_motion": "Cu 64%, Ti 36%"}, {"frequency_cm-1": 147, "symmetry": "Eg", "kinetic_energy_and_motion": "Ti 90%"}, {"frequency_cm-1": 176, "symmetry": "T2g", "kinetic_energy_and_motion": "Ti 68%, Cu 32%"}, {"frequency_cm-1": 189, "symmetry": "Eg", "kinetic_energy_and_motion": "Cu 90%"}, {"frequency_cm-1": 201, "symmetry": "T2g", "kinetic_energy_and_motion": "Cu 94%"}, {"frequency_cm-1": 202, "symmetry": "A1g", "kinetic_energy_and_motion": "Cu 88%"}, {"frequency_cm-1": 231, "symmetry": "A1g", "kinetic_energy_and_motion": "Ti 88%"}, {"frequency_cm-1": 281, "symmetry": "T2g", "kinetic_energy_and_motion": "Ti 90%"}, {"frequency_cm-1": 319, "symmetry": "T2g", "kinetic_energy_and_motion": "Ti 100%"}], "optical_modes_by_where_symmetry_allows_them": {"Raman": "2A1g + 2Eg + 5T2g", "infrared": "8T1u", "neither Raman nor infrared": "4A2u + 4Eu + 3T1g + 5T2u"}}, "structure": {"origin_choice": 2, "cell": {"a": 11.167}, "sites": [["Ti", "48f", 0.4389, 0.125, 0.125], ["Cu", "16c", 0, 0, 0], ["Cu", "32e", 0.2087, 0.2087, 0.2087], ["O", "16d", 0.5, 0.5, 0.5]], "relaxed_in": "r²SCAN", "starting_structure": "a measured one from the Crystallography Open Database"}, "ground_state": {"method": "r²SCAN", "program": "dft", "energy_above_hull_meV_per_atom": 5, "magnetic_order": "ferromagnetic"}, "notes_on_the_results": {"notes": ["In r²SCAN the crystal has no gap, so any laser would be in resonance.", "A separate calculation of its harmonic spectrum, by frozen waves, found no imaginary mode at its own wavevectors.", "The remaining notes are on the crystal's structure and ground state.", "DFT often gives a metal weak moments that the real one lacks, so this one's may not be real."]}, "run_times": {"this_property": ["r²SCAN finite-difference Γ-point phonons with their ground state (28 atoms, 7×7×7 k-mesh, spin-polarised): 65 min on 16 vCPUs (AMD EPYC)."]}}